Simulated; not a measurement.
{"formula": "MnCO3", "space_group": "R-3c", "property": "the thermal expansion, the Grüneisen parameter, and the volume and bulk modulus when warm", "method": {"name": "quasi-harmonic phonons, starting from the crystal as relaxed in r²SCAN+U (U = 1.7 eV on Mn)", "program": "The DFT code; the learned potential PET-OMat", "settings": {"functional": "r2SCAN+U", "axes": false}, "run_in": "r²SCAN+U", "by_quantity": ["bulk modulus: r²SCAN+U, Reuss's bound at 300 K", "Grüneisen parameter: r²SCAN+U, quasi-harmonic to first order, at 300 K", "heat capacity: r²SCAN+U, quasi-harmonic to first order, at constant pressure, with the electrons' part, if any, at 300 K", "linear thermal expansion: r²SCAN+U, quasi-harmonic to first order, at 300 K; a mean over directions", "mean linear thermal expansion: r²SCAN+U, quasi-harmonic to first order; a mean over directions"], "in_general": "Phonons at a few wavevectors are calculated with the crystal pulled and pushed, after relaxing it in the chosen functional. Grüneisen's relation gives the expansion, at the volume of 0 K. Further anharmonicity and magnetic disorder are left out. For 50 simple crystals at 300 K, PBEsol and r²SCAN were typically 5–10% off measurement, and one time in ten a quarter off (Adachi, 2009; Corruccini and Gniewek, 1961; others). The DFT code gives the forces and stresses. Our own scripts take the compliance and the phonons by finite differences, and sum over the modes. Learned potentials, on structures that they relaxed, usually guide the choice of wavevectors and swelling.", "caveats": ["Learned potentials only chose its wavevectors and screened its stability.", "This first-order formula was chosen here over the full quasi-harmonic one because it matched measured expansions better, and this crystal may have been among those compared."]}, "values": {"mean_linear_thermal_expansion_at_300_K_by_r²SCAN+U_in_10⁻⁶/K": 9.6, "mean_linear_thermal_expansion_from_300_to_1000_K_by_r²SCAN+U_in_10⁻⁶/K": 11.0, "mean_Grüneisen_parameter_at_300_K_by_r²SCAN+U": 1.18, "thermal_pressure_coefficient_at_300_K_by_r²SCAN+U_in_MPa/K": 2.97, "Reuss_bulk_modulus_at_300_K_by_r²SCAN+U_in_GPa": "100.7 (and 106.3 at 0 K without vibrations)", "heat_capacity_at_constant_pressure_at_300_K_by_r²SCAN+U_in_J/(K·mol_of_atoms)": 16.0, "volume_at_300_K_with_vibrations_by_r²SCAN+U_in_Å³_per_atom": "10.48 (and 10.34 without them)", "mean_linear_thermal_expansion_at_300_K_in_the_full_quasi-harmonic_approximation_by_r²SCAN+U_in_10⁻⁶/K": 10.1, "share_of_the_positive_part_of_the_expansion_at_300_K_that_modes_with_a_negative_Grüneisen_parameter_cancel_by_r²SCAN+U_in_%": 0}, "structure": {"cell": {"a": 4.788, "c": 15.629}, "sites": [["Mn", "6b", 0, 0, 0], ["C", "6a", 0, 0, 0.25], ["O", "18e", 0.2686, 0, 0.25]], "relaxed_in": "r²SCAN+U (U = 1.7 eV on Mn)", "starting_structure": "a measured one from the Crystallography Open Database"}, "notes_on_the_results": {"notes": ["Thermal expansion, quasi-harmonic to first order, in the DFT code with r²SCAN+U. The phonons are frozen waves at one special wavevector, in a supercell of 20 atoms, with the crystal pulled and pushed by up to 0.8%. The wavevectors were chosen by the learned potential PET-OMat, which gives 11.5 × 10⁻⁶/K for the mean coefficient, on a structure that the potential relaxed and DFT didn't. In our tests such a set typically missed a denser one's mean coefficient by 1%, and one time in ten by 4%.", "At 300 K the mean linear coefficient is 9.6 × 10⁻⁶/K. The mean coefficient is 4.2 at 100 K, 8.2 at 200 K, 10.3 at 400 K, 10.8 at 500 K, 11.2 at 700 K, 11.5 at 1000 K and 11.7 at 1300 K, and averages 11.0 from 300 to 1000 K. The modes and the stiffness are kept as at 0 K, so a real crystal's coefficient usually rises further when hot.", "At 300 K the coefficient is the mean Grüneisen parameter, 1.18, times the heat capacity, 2.53 J/(K cm³), over three times the bulk modulus, 102.7 GPa by Reuss's bound, all at the volume that zero-point motion gives at 0 K. The first two multiply to the thermal pressure coefficient, by which the pressure rises at fixed volume: 2.97 MPa/K. The full quasi-harmonic approximation, which lets the crystal soften as it swells and here, as a simplification, takes each frequency as a straight line in the strain, gives 10.1 × 10⁻⁶/K, and in insulators tends to overshoot.", "The lowest third of the modes, at 164 cm⁻¹ on average and with 49% of their kinetic energy on Mn, have a Grüneisen parameter of 0.78, and add 3.2 × 10⁻⁶/K to the mean coefficient. For the middle third (369 cm⁻¹, 82% on O) those are 1.90 and 6.3, and for the highest (1116 cm⁻¹, 54% on O) 0.18 and 0.1. In our test, a finer set of wavevectors typically moved such a parameter by under 0.1, but by up to 0.4, and a frequency by up to 6%. Modes with a negative Grüneisen parameter cancel under 1% of what the rest adds.", "Zero-point motion changes the static crystal's volume by +0.87%, and warming to 300 K by a further +0.51%, which makes 10.48 Å³ per atom. That takes the bulk modulus from the static crystal's 106.3 GPa to 100.7. The heat capacity at 300 K is 15.8 J/(K·mol of atoms) at constant volume, and 16.0 at constant pressure.", "The calculated modes' frequencies follow, in cm⁻¹ at the volume of 0 K, with each one's Grüneisen parameter under an even pressure in brackets. At q = (1/2, 0, 1/2): 2 × 122 (0.01), 2 × 131 (1.16), 2 × 169 (0.94), 2 × 181 (0.66), 2 × 217 (1.18), 2 × 236 (1.77), 2 × 283 (2.53), 2 × 291 (2.22), 2 × 334 (1.90), 2 × 702 (0.28), 2 × 715 (0.31), 2 × 849 (−0.10), 2 × 1086 (0.29), 2 × 1429 (0.33), 2 × 1499 (0.32). Here q is in the reciprocal axes of the conventional cell.", "In DFT the crystal is stable at the wavevectors that were calculated, near the volume that zero-point motion gives it, and hasn't been tested elsewhere. It is stable throughout the zone in the learned potential PET-OMat, on a structure that the potential relaxed and DFT didn't. Left out are defects, melting and other changes of phase, and any anharmonicity beyond the modes' shift with strain. The spins keep their order at 0 K, so what its loss does to the volume, which makes Invar and other magnets shrink, is left out too."], "on_the_method": {"caveats": ["The wavevectors were chosen by the learned potential PET-OMat, which gives 11.5 × 10⁻⁶/K for the mean coefficient, on a structure that the potential relaxed and DFT didn't. In our tests such a set typically missed a denser one's mean coefficient by 1%, and one time in ten by 4%.", "For the middle third (369 cm⁻¹, 82% on O) those are 1.90 and 6.3, and for the highest (1116 cm⁻¹, 54% on O) 0.18 and 0.1. In our test, a finer set of wavevectors typically moved such a parameter by under 0.1, but by up to 0.4, and a frequency by up to 6%."]}}, "run_times": {"this_calculation": ["The learned potential PET-OMat, relaxation, and quasi-harmonic phonons in supercells (10-atom unit cell): 27 s on 4 vCPUs (Intel Xeon).", "r²SCAN+U single point, 10 runs (10 atoms, 245 k-points, spin-polarised): 26 to 45 s each on 4 vCPUs (Intel Xeon), summing to 5.5 min.", "r²SCAN+U single point, 16 runs (20 atoms, 48 k-points, spin-polarised): 19 to 39 s each on 16 vCPUs, summing to 7.9 min.", "Together these used 2.5 vCPU-hours."]}}